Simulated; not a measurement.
{"material": "Hf0.5Zr0.5O2 with Sr on 3.12% of the cation sites, compensating vacancies on 1.56% of the O sites and uncompensated vacancies on 1.56% of the O sites, stress-free", "series": ["Hf0.5Zr0.5O2 with 1 Sr on cation sites, 1 anion vacancy and n uncompensated anion vacancies, in a cell of 32 formula units, stress-free: the number n changes", "Hf0.5Zr0.5O2 with 1 X on cation sites, 1 anion vacancy and 1 uncompensated anion vacancy, in a cell of 32 formula units, stress-free: the element X changes", "Fluorite oxides with 1 Sr on cation sites, 1 anion vacancy and 1 uncompensated anion vacancy, in a cell of 32 formula units, stress-free: the host changes"], "method": "Plane-wave PAW DFT in our DFT code, with static nuclei, in a neutral periodic cell of 32 formula units, Zr16Hf15SrO62. Structures were searched with the learned potential PET-MAD, which also proposed the steps, and relaxed on r²SCAN+rVV10's forces at the k-point (¼, ¼, ¼). Values in r²SCAN, PBEsol and LDA are each relaxed again in that functional, on its own lattice, and HSE06's are single points on the r²SCAN+rVV10 structures. Energies, gaps and charges are taken on four k-points that include Γ, after a search for lower electronic states, which also tries spin in the main method, and in the others if the gap is narrow. A gap is between the last filled and the first empty level there, a defect's included. The smooth cutoff is centred at 570 eV, or 510 eV in HSE06. The cell's edges are free and its angles held. The polar phase's long axis is a, its polar and spacer layers alternate along b, and its polar axis is c. Space groups are those of the pure oxides. The starting state was tested for a plateau by relaxing its atoms further, towards 0.001 eV/Å, and then its cell if they moved, and any fall of over 0.5 meV per formula unit was kept. The reversed states and any minimum on a route weren't tested so. The cations are in one fixed quasi-random arrangement. Coordinations are Hoppe's effective ones, with their weighted bond lengths. The dopants' and vacancies' sites aren't searched again in the reversed state, so it can differ in energy. Uniform reversal is a climbing elastic band on which the rows of anions along c are held in step, as is the ions' net shift along a and b. The atoms are otherwise free. A barrier is its top over the starting state. That top wasn't tested for a second unstable direction, so a lower way may lie beside it. The polarisation is half the charge that a reversal moves along c, by Berry phases. Those phases, and the images' and the reversed state's energies, are at (¼, ¼, ¼). The steepest slope is the field along c at which the band's own path would run downhill throughout. Nothing is relaxed in a field, so it only estimates the intrinsic coercive field. Real films switch by nuclei and moving walls, at lower fields.", "known_errors": ["The checks against measurements give mean differences, for r²SCAN+rVV10 unless another method is named. Our marks were set beforehand. A value's is in brackets, and changes between compositions or stresses have to be within 50% of their size, with 80% going the right way.", "The polarisation by the tetragonal route, against spontaneous ones inferred from Y-doped HfO2 films: 12% off on 3 values (mark 20%). This met our marks.", "That polarisation, against √3 times the remanent one of (111) HfO2 films with Ce, Y or Zr: 2.1 times as large on 5 values (mark 20%); the changes are 46% off; 2 of 2 go the right way. This missed our marks. A remanent value counts only the part of a film that is polar and switches.", "The steepest slope of a uniform reversal's energy against its polarisation, on the route where it's least, against the coercive fields along c of (111) HfO2 films with Ce, Y or Zr: 7.7 times as large on 5 values (mark 50%). This missed our marks. Films switch by nuclei and moving walls.", "Barriers have no measured values. Other dopants weren't checked, nor the effects of vacancies or strain.", "VASP's r²SCAN+rVV10 differs by 4% on 22 barriers (of 74 meV per formula unit on average).", "In undoped crystals, on 24 barriers (of 106 meV per formula unit on average), the differences from the RPA are 5% for r²SCAN+rVV10, 7% for r²SCAN, 5% for PBEsol, 9% for LDA and 12% for HSE06.", "The free path is searched twice, the second time harder, and the lower sound one is kept. ", "Our DFT code warns that the Berry phases' mesh is coarse, but 2×2×4 k-points changed 15 polarisations by 0.3% at most.", "Another quasi-random arrangement of the dopants changed 48 uniform barriers by 11% on average, and 37 meV per formula unit at most."], "starting_state": {"r²SCAN+rVV10": {"a_b_c_A": [5.243, 5.052, 5.09], "volume_per_cation_site_A3": 33.71, "by_element": {"Sr": {"coordination": 6.5, "bond_A": 2.435, "bader_charge_e": 1.59}, "Hf": {"coordination": 6.7, "bond_A": 2.127, "bader_charge_e": 2.73}, "Zr": {"coordination": 6.4, "bond_A": 2.142, "bader_charge_e": 2.61}, "O": {"coordination": 3.4, "bond_A": 2.137, "bader_charge_e": -1.36}}, "mean_anion_shifts_from_fluorite_A": {"tetragonal_along_a": 0.336, "polar_along_c": 0.271, "antipolar_along_c": 0.258}}, "gap_eV": {"r²SCAN+rVV10": 1.67, "HSE06": 2.3}}, "uniform_reversal": {"by the tetragonal structure": {"motion": "The threefold oxygens go back through their fluorite sites, and the same layers end polar.", "barrier_meV_per_formula_unit": {"r²SCAN+rVV10": 55.9, "r²SCAN": 53.9, "PBEsol": 52.7, "LDA": 52.4, "HSE06": 51.1}, "polarisation_uC_per_cm2": {"r²SCAN+rVV10": 47.9, "r²SCAN": 46.3, "PBEsol": 48.9, "LDA": 50.6}, "steepest_slope_as_a_field_there_and_back_MV_per_cm": {"r²SCAN+rVV10": [10.0, 7.7], "r²SCAN": [9.9, 7.4], "PBEsol": [9.7, 7.7], "LDA": [8.6, 7.4]}, "reversed_state's_energy_meV_per_formula_unit": {"r²SCAN+rVV10": 32.0, "r²SCAN": 30.0, "PBEsol": 28.2, "LDA": 30.6}, "r²SCAN+rVV10": {"band": "It began as a straight one by the undistorted tetragonal structure, since a band by way of the relaxed tetragonal minimum was higher.", "anions'_mean_travel_against_the_cations_A": 0.525, "effective_charge_of_an_anion_over_that_travel_e": -1.98, "images": {"charge_switched_uC_per_cm2": [0.0, 5.4, 11.6, 18.4, 27.2, 36.8, 50.2, 63.1, 72.5, 77.9, 83.6, 89.9, 95.8], "energy_meV_per_formula_unit": [0.0, 5.0, 16.9, 30.3, 39.5, 40.0, 40.6, 51.0, 55.8, 53.6, 46.5, 36.6, 32.0], "largest_force_left_eV_per_A": 0.07}}, "top": {"r²SCAN+rVV10": {"a_b_c_A": [5.226, 5.084, 5.092], "volume_per_cation_site_A3": 33.82, "by_element": {"Sr": {"coordination": 6.8, "bond_A": 2.413, "bader_charge_e": 1.59}, "Hf": {"coordination": 6.3, "bond_A": 2.121, "bader_charge_e": 2.73}, "Zr": {"coordination": 6.2, "bond_A": 2.137, "bader_charge_e": 2.62}, "O": {"coordination": 3.2, "bond_A": 2.133, "bader_charge_e": -1.36}}, "mean_anion_shifts_from_fluorite_A": {"tetragonal_along_a": 0.295, "polar_along_c": -0.118, "antipolar_along_c": -0.091}}, "gap_eV": {"r²SCAN+rVV10": 1.57, "HSE06": 2.25}}}, "with the layers changing roles": {"motion": "The spacer layers turn polar as the polar ones turn into spacers. Halfway is the Pbcn structure, or the tetragonal one where the antipolar shift vanishes.", "barrier_meV_per_formula_unit": {"r²SCAN+rVV10": 52.3, "r²SCAN": 50.9, "PBEsol": 50.7, "LDA": 49.5, "HSE06": 49.7}, "polarisation_uC_per_cm2": {"r²SCAN+rVV10": 47.8, "r²SCAN": 46.0, "PBEsol": 48.5, "LDA": 50.4}, "steepest_slope_as_a_field_there_and_back_MV_per_cm": {"r²SCAN+rVV10": [10.0, 8.4], "r²SCAN": [9.9, 8.6], "PBEsol": [9.7, 8.3], "LDA": [8.5, 7.7]}, "reversed_state's_energy_meV_per_formula_unit": {"r²SCAN+rVV10": 23.2, "r²SCAN": 21.7, "PBEsol": 23.2, "LDA": 25.6}, "antipolar_shift_near_halfway_A": {"r²SCAN+rVV10": 0.02, "r²SCAN": 0.04, "PBEsol": 0.02, "LDA": 0.02}, "r²SCAN+rVV10": {"anions'_mean_travel_against_the_cations_A": 0.517, "effective_charge_of_an_anion_over_that_travel_e": -2.01, "images": {"charge_switched_uC_per_cm2": [0.0, 5.1, 10.4, 15.9, 21.9, 28.8, 36.4, 47.7, 57.3, 65.0, 69.7, 78.6, 84.6, 90.2, 95.5], "energy_meV_per_formula_unit": [0.0, 4.1, 13.9, 25.4, 35.2, 39.6, 39.0, 39.2, 45.6, 51.1, 52.2, 46.1, 36.3, 27.1, 23.2], "largest_force_left_eV_per_A": 0.07}}, "top": {"r²SCAN+rVV10": {"a_b_c_A": [5.222, 5.085, 5.091], "volume_per_cation_site_A3": 33.79, "by_element": {"Sr": {"coordination": 6.7, "bond_A": 2.436, "bader_charge_e": 1.59}, "Hf": {"coordination": 6.3, "bond_A": 2.12, "bader_charge_e": 2.73}, "Zr": {"coordination": 6.1, "bond_A": 2.139, "bader_charge_e": 2.62}, "O": {"coordination": 3.2, "bond_A": 2.133, "bader_charge_e": -1.36}}, "mean_anion_shifts_from_fluorite_A": {"tetragonal_along_a": 0.293, "polar_along_c": -0.1, "antipolar_along_c": 0.107}}, "gap_eV": {"r²SCAN+rVV10": 1.42, "HSE06": 2.08}}}, "across the cation planes": {"motion": "The threefold oxygens go on through a plane of cations, by the Pbcm structure. That moves charge the opposite way to the other two routes.", "barrier_meV_per_formula_unit": {"r²SCAN+rVV10": 142.5, "r²SCAN": 155.3, "PBEsol": 143.7, "LDA": 140.8, "HSE06": 172.2}, "polarisation_uC_per_cm2": {"r²SCAN+rVV10": 65.9, "r²SCAN": 67.1, "PBEsol": 65.7, "LDA": 65.9}, "steepest_slope_as_a_field_there_and_back_MV_per_cm": {"r²SCAN+rVV10": [16.3, 16.4], "r²SCAN": [17.1, 17.3], "PBEsol": [16.5, 16.9], "LDA": [16.9, 16.8]}, "reversed_state's_energy_meV_per_formula_unit": {"r²SCAN+rVV10": 7.0, "r²SCAN": 7.2, "PBEsol": 6.8, "LDA": 7.9}, "r²SCAN+rVV10": {"anions'_mean_travel_against_the_cations_A": 0.71, "effective_charge_of_an_anion_over_that_travel_e": -2.02, "images": {"charge_switched_uC_per_cm2": [0.0, 5.3, 14.7, 28.0, 45.7, 66.9, 80.5, 94.7, 108.8, 121.9, 131.8], "energy_meV_per_formula_unit": [0.0, 4.9, 26.5, 71.6, 119.9, 142.3, 133.4, 104.3, 59.0, 19.7, 7.0], "largest_force_left_eV_per_A": 0.07}}, "top": {"r²SCAN+rVV10": {"a_b_c_A": [5.294, 5.001, 4.972], "volume_per_cation_site_A3": 32.91, "by_element": {"Sr": {"coordination": 6.3, "bond_A": 2.457, "bader_charge_e": 1.58}, "Hf": {"coordination": 6.2, "bond_A": 2.119, "bader_charge_e": 2.72}, "Zr": {"coordination": 5.8, "bond_A": 2.119, "bader_charge_e": 2.59}, "O": {"coordination": 3.1, "bond_A": 2.111, "bader_charge_e": -1.35}}, "mean_anion_shifts_from_fluorite_A": {"tetragonal_along_a": 0.363, "polar_along_c": 0.619, "antipolar_along_c": 0.62}}, "gap_eV": {"r²SCAN+rVV10": 1.48, "HSE06": 2.04}}}}, "easiest_uniform_route": {"r²SCAN+rVV10": "with the layers changing roles", "r²SCAN": "with the layers changing roles", "PBEsol": "with the layers changing roles or by the tetragonal structure (within 2 meV)", "LDA": "with the layers changing roles", "HSE06": "with the layers changing roles or by the tetragonal structure (within 2 meV)"}, "lowest_free_path_found": {"no_result": "PET-MAD would relax an uncompensated vacancy as a charged one, so it searched for a free path with those filled. "}, "changes": {"from": "Hf0.5Zr0.5O2 with Sr on 3.12% of the cation sites and compensating vacancies on 1.56% of the O sites, stress-free", "the barrier to uniform reversal by the tetragonal structure, in meV per formula unit": {"r²SCAN+rVV10": 0.6, "PBEsol": 0.5, "LDA": 3.4, "HSE06": 0.4, "methods_agree_on_the_sign": "too close to tell among these, but there is no value in r²SCAN", "note": "The other case's record lists a doubt on this."}, "the barrier to uniform reversal with the layers changing roles, in meV per formula unit": {"r²SCAN+rVV10": -4.6, "r²SCAN": -4.3, "PBEsol": -3.2, "LDA": -2.7, "HSE06": -3.5, "methods_agree_on_the_sign": "yes"}, "the barrier to uniform reversal across the cation planes, in meV per formula unit": {"r²SCAN+rVV10": -3.2, "r²SCAN": -2.1, "PBEsol": -4.4, "LDA": -4.2, "HSE06": -2.5, "methods_agree_on_the_sign": "yes"}, "the polarisation that reverses by the tetragonal structure, in μC/cm²": {"r²SCAN+rVV10": -0.5, "r²SCAN": -0.5, "PBEsol": -0.3, "LDA": -0.4, "methods_agree_on_the_sign": "too close to tell"}, "the polarisation that reverses across the cation planes, in μC/cm²": {"r²SCAN+rVV10": 0.7, "r²SCAN": 0.7, "PBEsol": 0.6, "LDA": 0.9, "methods_agree_on_the_sign": "yes"}}, "r²SCAN+rVV10_structure_at_the_top_with_the_layers_changing_roles": {"cell_A": [[10.444, 0.0, 0.0], [0.0, 10.169, 0.0], [0.0, 0.0, 10.182]], "fractional_positions": {"Sr": "0.9939 0.9903 0.0086", "Hf": "0.0091 0.9988 0.5285; 0.9917 0.2611 0.7788; 0.0097 0.4898 0.5235; 0.9866 0.7597 0.2795; 0.2572 0.2552 0.5231; 0.2528 0.7568 0.5214; 0.4854 0.2517 0.2741; 0.4946 0.2547 0.7719; 0.5064 0.4966 0.0283; 0.5064 0.4929 0.5251; 0.4894 0.7539 0.2782; 0.7419 0.0173 0.7620; 0.7523 0.2528 0.0289; 0.7612 0.2626 0.5277; 0.7488 0.7433 0.0356", "Zr": "0.9857 0.2495 0.2676; 0.0073 0.5039 0.0255; 0.0215 0.7254 0.7604; 0.2334 0.9959 0.2706; 0.2470 0.0002 0.7689; 0.2544 0.2475 0.0223; 0.2394 0.4967 0.2722; 0.2498 0.4938 0.7804; 0.2603 0.7557 0.0290; 0.5090 0.0010 0.0238; 0.5024 0.9972 0.5218; 0.4953 0.7448 0.7635; 0.7408 0.0008 0.2733; 0.7416 0.4971 0.2808; 0.7486 0.5073 0.7805; 0.7603 0.7628 0.5323", "O": "0.1562 0.1195 0.1322; 0.0763 0.1099 0.3741; 0.1691 0.1007 0.6098; 0.1079 0.1269 0.8577; 0.0981 0.3701 0.1506; 0.1451 0.3720 0.4013; 0.1090 0.3623 0.6461; 0.1463 0.3774 0.9030; 0.1656 0.6034 0.1166; 0.0837 0.6173 0.3862; 0.1561 0.6186 0.6449; 0.1149 0.8506 0.1555; 0.1398 0.8713 0.4004; 0.1092 0.8649 0.6403; 0.1510 0.8532 0.8827; 0.4101 0.1432 0.1232; 0.3304 0.1435 0.3725; 0.4089 0.1379 0.6294; 0.3498 0.1331 0.8793; 0.3515 0.3838 0.1482; 0.3941 0.3840 0.4006; 0.3585 0.3791 0.6485; 0.4010 0.3803 0.8986; 0.4120 0.6405 0.1315; 0.3305 0.6428 0.3756; 0.4046 0.6323 0.6269; 0.3441 0.6337 0.8816; 0.3576 0.8917 0.1457; 0.3891 0.8822 0.3986; 0.3579 0.8773 0.6451; 0.4150 0.8776 0.8938; 0.6545 0.1095 0.1272; 0.5766 0.1046 0.3699; 0.6527 0.1277 0.6234; 0.5967 0.1236 0.8787; 0.5986 0.3618 0.1476; 0.6420 0.3652 0.4024; 0.6099 0.3795 0.6549; 0.6499 0.3830 0.9024; 0.6564 0.6027 0.1336; 0.5796 0.6082 0.3796; 0.6549 0.6274 0.6397; 0.6024 0.6318 0.8932; 0.5998 0.8587 0.1422; 0.6421 0.8650 0.3987; 0.6081 0.8809 0.6538; 0.7023 0.8911 0.9077; 0.8893 0.1440 0.1375; 0.8258 0.1437 0.3824; 0.9108 0.1441 0.6290; 0.8452 0.1448 0.8755; 0.8460 0.3866 0.1480; 0.8940 0.3859 0.4008; 0.8582 0.3896 0.6513; 0.8957 0.3918 0.8980; 0.9094 0.6369 0.1376; 0.8288 0.6462 0.3815; 0.9089 0.6342 0.6249; 0.8636 0.6600 0.8844; 0.8469 0.8713 0.1549; 0.8920 0.8887 0.4047; 0.8637 0.8883 0.6648"}}, "run_times": ["tighter r²SCAN+rVV10 relaxations of the phases in our DFT code, 4 runs (94 atoms): 80 to 146 s each on 8 vCPUs (AMD EPYC 9755).", "one route's r²SCAN+rVV10 relaxations and elastic bands in our DFT code, with starts and steps from PET-MAD, 4 runs (94 atoms): 1,570 to 4,066 s each on 8 vCPUs (AMD EPYC 9755, Intel Xeon 6975P-C).", "a search for paths with PET-MAD, and its r²SCAN+rVV10 saddles in our DFT code, 2 runs (94 atoms): 1,805 to 1,828 s each on 16 vCPUs (Intel Xeon 6975P-C, Intel Xeon Platinum 8259CL).", "r²SCAN+rVV10 single points in our DFT code, with a search for lower electronic states and Bader charges (94 atoms): 4,123 s on 8 vCPUs (AMD EPYC 9755).", "the phases, bands and saddle relaxed again in r²SCAN, in our DFT code, with steps from PET-MAD (94 atoms): 5,486 s on 8 vCPUs (AMD EPYC 9755).", "tighter r²SCAN relaxations of the phases in our DFT code (94 atoms): 329 s on 8 vCPUs (AMD EPYC 9755).", "r²SCAN single points in our DFT code, with a search for lower electronic states (94 atoms): 772 s on 8 vCPUs (AMD EPYC 9755).", "the phases, bands and saddle relaxed again in PBEsol, in our DFT code, with steps from PET-MAD (94 atoms): 1,540 s on 8 vCPUs (AMD EPYC 9755).", "tighter PBEsol relaxations of the phases in our DFT code (94 atoms): 215 s on 8 vCPUs (AMD EPYC 9755).", "PBEsol single points in our DFT code, with a search for lower electronic states (94 atoms): 222 s on 8 vCPUs (AMD EPYC 9755).", "the phases, bands and saddle relaxed again in LDA, in our DFT code, with steps from PET-MAD (94 atoms): 4,198 s on 8 vCPUs (AMD EPYC 9755).", "tighter LDA relaxations of the phases in our DFT code (94 atoms): 157 s on 8 vCPUs (AMD EPYC 9755).", "LDA single points in our DFT code, with a search for lower electronic states (94 atoms): 212 s on 8 vCPUs (Intel Xeon 6975P-C).", "HSE06 single points in our DFT code, with a search for lower electronic states (94 atoms): 171 s on one H100.", "r²SCAN+rVV10 single points in our DFT code, with a search for lower electronic states and Berry phases (94 atoms): 2,845 s on 8 vCPUs (AMD EPYC 9755).", "r²SCAN single points in our DFT code, with a search for lower electronic states and Berry phases (94 atoms): 2,575 s on 8 vCPUs (AMD EPYC 9755).", "PBEsol single points in our DFT code, with a search for lower electronic states and Berry phases (94 atoms): 629 s on 8 vCPUs (AMD EPYC 9755).", "LDA single points in our DFT code, with a search for lower electronic states and Berry phases (94 atoms): 594 s on 8 vCPUs (AMD EPYC 9755)."]}